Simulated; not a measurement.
{"formula": "Bi2O2S", "space_group": "Pnnm", "property": "quasiparticle band gap", "method": {"name": "G₀W₀ from r²SCAN, without phonons or spin–orbit coupling, but for the values that name the coupling", "program": "dft", "known_error": "In our tests on nine simple compounds of Tl, Pb or Bi, G₀W₀ from r²SCAN was 0.3 eV too wide on average with spin–orbit coupling."}, "notes": ["For the gap with spin–orbit coupling, each band edge is moved as the coupling moves it in r²SCAN.", "The DFT code gives the quasiparticle levels, and our own scripts extrapolate them in plane waves and k-points and interpolate them onto a denser mesh of k-points.", "Coordinates of k are in the reciprocal axes of the conventional cell."], "values": {"band_gap_eV": 1.67, "gap_type": "indirect", "valence_top_at": "zone-boundary point k = (0.5, 0.5, 0)", "conduction_bottom_at": "Γ", "least_direct_gap_eV": 2.08, "least_direct_gap_at": "Γ", "numerical_error_eV": 0.06, "quasiparticle_weight_at_valence_top": 0.76, "quasiparticle_weight_at_conduction_bottom": 0.81, "gap_between_the_same_states_in_r²SCAN_eV": 1.23, "gap_between_the_same_states_with_bare_exchange_eV": 6.7, "band_gap_with_spin_orbit_eV": 1.37, "least_direct_gap_with_spin_orbit_eV": 1.76}, "structure": {"cell": {"a": 3.92, "b": 11.965, "c": 3.849}, "sites": [["Bi", "4g", 0.1111, 0.3556, 0], ["O", "4g", 0.4232, 0.7486, 0], ["S", "2a", 0, 0, 0]], "relaxed_in": "r²SCAN", "starting_structure": "a calculated one from the Materials Project"}, "ground_state": {"method": "r²SCAN", "program": "dft", "energy_above_hull_meV_per_atom": 0, "band_gap_eV": 1.23, "band_gap_with_spin_orbit_eV": 0.92, "magnetic_order": "none"}, "notes_on_the_results": {"notes": ["On 96 k-points, with the screening and the empty bands cut off at 100 eV, G₀W₀'s gap is an unconverged 1.42 eV. Extrapolating the mesh, from 36 and 96 points, changes that by 0.00 eV. Extrapolating the basis, by runs with harder PAW files and cutoffs of up to 260 eV on a coarser mesh, and by a remainder that is fitted to higher cutoffs in small cells, changes it by +0.26 eV. The numerical error is about ±0.06 eV, mostly from the basis."]}, "run_times": {"this_property": ["G₀W₀@r²SCAN quasiparticle energies with their ground state, 4 runs (10 atoms): from 19 s (4 k-points, 458 bands, 100 eV screening cutoff) to 4.2 min (36 k-points, 458 bands, 100 eV screening cutoff) on 4 vCPUs (AMD EPYC), summing to 7.7 min.", "G₀W₀@r²SCAN quasiparticle energies with their ground state, 2 runs (10 atoms): 3.6 min (4 k-points, 1,783 bands, 260 eV screening cutoff) and 7.8 min (96 k-points, 458 bands, 100 eV screening cutoff) on 16 vCPUs (AMD EPYC).", "r²SCAN single point with band energies (10 atoms, 50 k-points, bands at 30 k-points): 5 s on 4 vCPUs (AMD EPYC).", "r²SCAN+SOC single point with band energies (10 atoms, 50 k-points, with a search for the band edges): 79 s on 16 vCPUs (AMD EPYC).", "Together these used 3.9 vCPU-hours."]}}